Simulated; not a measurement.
{"formula": "Fe5Ni4", "space_group": "I4/mmm", "property": "magnetic ground state among collinear orders", "method": {"name": "r²SCAN", "program": "dft", "known_error": "On metals of V to Ni other than oxides and halides in our tests, it told rightly whether a magnet has a net moment or is an antiferromagnet in 82 of 96, made strong magnets' net moments 14% too large on average, and gave moments to 13 of 22 that have no magnetic order. Its competing phases and elements may have used any of our builds. Put on one zero, their energies agreed within 0.13 meV per atom in nine of ten, but about one magnetic run in fifty ended in another state."}, "notes": ["The moments are spins alone, and a site's is that within a sphere whose radius is about 0.4 of its atom's shortest bond.", "A label such as Fe1 counts that element's sites, in the structure's order.", "Moments that are too large can reverse the polarisation's sign, as they do in iron.", "r²SCAN puts the magnetic metals Cr, Fe and Co too low in energy beside many of their compounds, so one that has been made can seem unstable, most of all where that element is among its competing phases.", "In our tests r²SCAN made most magnetic metals' net moments too large, a few by over half. A weak moment can be several times too large, and even a large one may not be real."], "caution": "Some of these results are doubtful; see the notes after them.", "structure": {"cell": {"a": 7.707, "c": 3.428}, "sites": [["Fe", "2a", 0, 0, 0], ["Fe", "8h", 0.3308, 0.3308, 0], ["Ni", "8i", 0.3374, 0, 0]], "relaxed_in": "r²SCAN", "starting_structure": "a calculated one from the Alexandria database"}, "values": {"magnetic_order": "ferromagnetic", "kind_of_order_is_decided_in_this_method": true, "net_moment_μB_per_formula_unit": 16.97, "magnetisation_T": 1.94, "site_moments_μB": {"Fe1": 2.89, "Fe2": 2.94, "Ni": 0.78}, "spin_polarisation_at_fermi_level_percent": -67, "list_of_orders": [{"order": "parallel spins", "energy_meV_per_magnetic_atom": 0}, {"order": "spins opposed in all of the Fe2–Fe2 pairs at 2.46 Å, none of the Fe1–Fe2 pairs at 2.52 Å and none of the Fe2–Fe2 pairs at 2.61 Å", "energy_meV_per_magnetic_atom": 105}, {"order": "spins opposed in none of the Fe2–Fe2 pairs at 2.46 Å, half of the Fe1–Fe2 pairs at 2.52 Å and all of the Fe2–Fe2 pairs at 2.61 Å", "energy_meV_per_magnetic_atom": 146}]}, "ground_state": {"method": "r²SCAN", "program": "dft", "energy_above_hull_meV_per_atom": 68}, "notes_on_the_results": {"notes": ["By their coarse meshes of k-points, the list's energies can be several meV off.", "The polarisation is averaged over about 0.1 eV, and is negative since it favours the minority spin.", "Another structure of this formula, one from Alexandria in space group I4/mmm too but with its atoms arranged differently, lies 25 meV per atom below the crystal.", "This is the lowest state found from 13 collinear starts. The list's distances and energies, per Fe or Ni atom, are from rougher runs with fewer k-points, on the structure relaxed from parallel spins. One opposed order ends in a cell of another shape, which differs from this one by a strain of up to 13%, and lies 88 meV per Fe or Ni atom above this state. That isn't a coupling of the spins. The list leaves out further states, from +167 up."]}}